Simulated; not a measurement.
{"formula": "InCrSn2Cl8", "space_group": "P-1", "property": "effective masses", "method": {"name": "r²SCAN+U+rVV10 without spin–orbit coupling or phonons, as the bare bands' conductivity masses, averaged over each edge's carriers at 300 K", "program": "The DFT code and BoltzTraP2 26.3.1"}, "notes": ["A carrier's mass is the harmonic mean over directions.", "The distance to the next band is the least at one k-point, among the states within 0.1 eV of the edge.", "A density-of-states mass is that of one band with both spins which would hold as many carriers.", "The moments are held in their order, which a real crystal may have lost at 300 K. Another order, even of nearly the same energy, can halve or double a heavy mass.", "These masses can depend strongly on the U, and with the same U two codes differed by a quarter in one of our tests. Real carriers in such a crystal may hop as small polarons, which are left out.", "Coordinates of k are in the reciprocal axes of the conventional cell.", "The remaining notes are on the crystal's structure and ground state.", "In our tests on five chlorides and bromides, the gap in r²SCAN with a U was up to 1.5 eV too narrow.", "r²SCAN+U+rVV10 can choose the wrong magnetic order, or give one to a crystal that really has none."], "caution": "Some of these results are doubtful; see the notes after them.", "structure": {"cell": {"a": 6.346, "b": 6.501, "c": 8.179, "alpha": 89.26, "beta": 70.99, "gamma": 97.8}, "sites": [["In", "1a", 0, 0, 0], ["Cr", "1b", 0, 0, 0.5], ["Sn", "2i", 0.3593, 0.4599, 0.2733], ["Cl", "2i", 0.1013, 0.7115, 0.6142], ["Cl", "2i", 0.21, 0.2179, 0.6351], ["Cl", "2i", 0.2526, 0.5634, 0.0046], ["Cl", "2i", 0.3261, 0.0401, 0.245]], "relaxed_in": "r²SCAN+U+rVV10 (U = 1 eV on Cr)", "starting_structure": "a calculated one from the Alexandria database"}, "values": {"electron_mass_mₑ": 3.1, "electron_masses_by_direction_mₑ": {"at 7° from [10−1]": 1.3, "at 5° from the normal to the ac plane": 7.9, "at 10° from [101]": 11}, "electron_density_of_states_mass_mₑ": 2.8, "effective_density_of_conduction_states_at_300_K_per_cm3": 1.1e+20, "conduction_bottom_at": "zone-boundary point k = (0.5, 0, 0.5)", "distance_to_the_next_conduction_band_of_its_spin_eV": 0.08, "distance_to_the_conduction_bottom_of_the_other_spin_eV": 1.05, "hole_mass_mₑ": 1.9, "hole_masses_by_direction_mₑ": {"at 22° from the normal to the ab plane": 0.69, "at 28° from [110]": 8.0, "at 19° from a": 21}, "hole_density_of_states_mass_mₑ": 6.2, "effective_density_of_valence_states_at_300_K_per_cm3": 3.9e+20, "valence_top_at": "zone-boundary point k = (0, 0.5, 0.5)", "distance_to_the_next_valence_band_of_its_spin_eV": 0.22, "distance_to_the_valence_top_of_the_other_spin_eV": 0.01}, "ground_state": {"method": "r²SCAN+U+rVV10", "program": "dft", "energy_above_hull_meV_per_atom": 49, "magnetic_order": "ferromagnetic", "kind_of_order_is_decided_in_this_method": false}, "notes_on_the_results": {"notes": ["The remaining notes are on the crystal's structure and ground state.", "The crystal's relaxation moved far from the starting structure.", "The magnetic order is undecided, since the lowest states are too close to rank with confidence.", "The gap depends on the order: in r²SCAN+U+rVV10 and on the same k-points, another state, with opposed spins and no net moment, has a gap that is 0.08 eV wider."], "on_the_method": {"known_error": "We have no test on magnets or on bands as narrow as its electrons', whose masses depend strongly on the functional and the U, and whose real carriers often hop as small polarons."}}, "run_times": {"this_property": ["r²SCAN+U+rVV10 single point with band energies, 5 runs (12 atoms, 144 k-points, spin-polarised): from 48 s (bands at 266 k-points) to 74 s (bands at 320 k-points) on 16 vCPUs (Intel Xeon), summing to 5.0 min.", "BoltzTraP2, band interpolation and Boltzmann transport (12 atoms, 6 bands, 623 irreducible k-points): 8 s on 4 vCPUs (AMD EPYC).", "Together these used 81 vCPU-minutes."]}}